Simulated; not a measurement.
{"material": "ZnS₀.₃₁₂₅Se₀.₆₈₇₅/Ge on Ge(110)", "family": "junctions between semiconductors of different families", "design": {"substrate": "Ge", "face": "110", "first": "ZnS0.3125Se0.6875", "second": "Ge"}, "junction": "ZnS₀.₃₁₂₅Se₀.₆₈₇₅/Ge on Ge(110)", "substrate": "Ge", "face": "110", "method": "VASP. Each layer is strained to the substrate's lattice and relaxed in r²SCAN+rVV10. Its band edges are HSE06's, plus the shift that spin–orbit coupling gives the valence edge in r²SCAN. A superlattice of the two, relaxed in r²SCAN, lines them up. An alloy's conduction edge is the centre of its lowest unfolded valley. Its valence edge comes from the centre of its cell's three top levels, split again by the standard three-band formula, with its parents' calculated splitting under this strain and the cell's own strength of spin–orbit coupling.", "check_against_measurements": {"summary": "Against 14 measured junctions between families, the barrier for holes missed by 0.38 eV on average and by up to 0.75. Ten have germanium or its tin alloy as one side, six of them from one laboratory, and all ten steps came out too large in size. Only two join a III–V to a II–VI, and both came out about 0.2 eV too small. The other two, with silicon and copper chloride, came out 0.6 eV too small, and silicon-rich layers were left out of these rules after that was seen. Ten were measured on (001), where the offset depends on the interface's make-up, and all were calculated on (110). Barriers for electrons missed by 0.34 on average, their changes were no better than predicting none, and the gaps weren't scored.", "properties": {"barrier for holes": {"bar": "missed, with values 0.38 eV off on average against a bar of 0.34, though its error in a change is 0.17 where predicting no change has 0.49", "least_change_taken_as_resolved": "0.65 eV"}}, "failed": {"barrier for electrons": "an error in a change of 0.34 eV, against a bar of 0.17 and 0.33 for predicting no change"}}, "limits": "The atoms are at rest and the interfaces abrupt. Each layer is taken as coherent and uniform, whether or not it could be grown so. This method's gaps are mostly too small, by up to about 0.3 eV in cubic III–V compounds, 0.5 in cubic II–VI ones and 0.9 in ZnO, so it can close a narrow gap that is really open. Real interfaces between families mix and dope each other, which is left out. Against the centre of the top levels in cells of 256 atoms, in r²SCAN without spin–orbit coupling, an alloy's valence edge was mostly within 0.04 eV, but up to 0.12 too low in alloys of very unlike anions, whose highest, partly localised level lay up to 0.18 above it. The small cell also mixes the valleys, so the conduction edge can lie 0.3 eV above the cell's lowest level, and is then uncertain by about 0.1.", "definition": "A barrier is the step in energy that a carrier meets in passing from the first layer into the second, as the mean of the superlattice's two interfaces. For electrons it is the second layer's conduction edge less the first's, and for holes the first layer's valence edge less the second's.", "barriers_eV": {"HSE06": {"electrons": -0.016, "holes": -1.619}, "HSE06 with spin–orbit coupling": {"electrons": -0.016, "holes": -1.649}}, "alignment_as_calculated": "of type I, with both carriers in the second layer, though its smaller barrier is near enough to zero for the method's error to change the type", "first_layer": {"material": "ZnS0.3125Se0.6875", "cell": "one special quasirandom structure of 32 atoms", "unstrained_a_by_Vegards_law_A": 5.561, "mean_strain_in_plane_percent": 1.6, "strain_along_growth_axis_percent": -1.17, "mean_tensile_stress_in_plane_GPa": 2.1, "mean_bond_lengths_A": {"Zn–S": 2.364, "Zn–Se": 2.454}, "band_gap_eV": {"HSE06": 2.447, "HSE06 with spin–orbit coupling": 2.382}, "HSE06_valleys_above_conduction_edge_eV": {"Γ": [0.0], "L": [1.17, 1.17, 1.37, 1.37], "X": [1.38, 1.38, 1.38], "Δ": [1.51, 1.51, 1.5]}, "splitting_of_top_two_valence_bands_from_its_parents_under_this_strain_eV": 0.121, "small_cells_own_highest_level_above_the_valence_edge_eV": 0.013, "structure_before_relaxing": {"cell_A": [[7.99, 0.0, 0.0], [0.0, 11.3, 0.0], [0.0, 0.0, 7.79]], "symbols": ["Zn", "S", "Zn", "S", "Zn", "Se", "Zn", "Se", "Zn", "Se", "Zn", "Se", "Zn", "Se", "Zn", "Se", "Zn", "Se", "Zn", "S", "Zn", "Se", "Zn", "S", "Zn", "S", "Zn", "Se", "Zn", "Se", "Zn", "Se"], "positions_A": [[0.0, 0.0, 0.974], [0.0, 1.412, 2.921], [1.998, 2.825, 2.921], [1.998, 4.238, 0.974], [0.0, 0.0, 4.869], [0.0, 1.412, 6.816], [1.998, 2.825, 6.816], [1.998, 4.238, 4.869], [0.0, 5.65, 0.974], [0.0, 7.062, 2.921], [1.998, 8.475, 2.921], [1.998, 9.888, 0.974], [0.0, 5.65, 4.869], [0.0, 7.062, 6.816], [1.998, 8.475, 6.816], [1.998, 9.888, 4.869], [3.995, 0.0, 0.974], [3.995, 1.412, 2.921], [5.993, 2.825, 2.921], [5.993, 4.238, 0.974], [3.995, 0.0, 4.869], [3.995, 1.412, 6.816], [5.993, 2.825, 6.816], [5.993, 4.238, 4.869], [3.995, 5.65, 0.974], [3.995, 7.062, 2.921], [5.993, 8.475, 2.921], [5.993, 9.888, 0.974], [3.995, 5.65, 4.869], [3.995, 7.062, 6.816], [5.993, 8.475, 6.816], [5.993, 9.888, 4.869]]}, "structure_after_relaxing": {"cell_A": [[7.99, 0.0, 0.0], [0.0, 11.3, 0.0], [0.0, 0.0, 7.773]], "symbols": ["Zn", "S", "Zn", "S", "Zn", "Se", "Zn", "Se", "Zn", "Se", "Zn", "Se", "Zn", "Se", "Zn", "Se", "Zn", "Se", "Zn", "S", "Zn", "Se", "Zn", "S", "Zn", "S", "Zn", "Se", "Zn", "Se", "Zn", "Se"], "positions_A": [[-0.009, 0.052, 1.042], [-0.014, 1.482, 2.905], [1.932, 2.819, 2.857], [1.999, 4.254, 0.996], [-0.002, 0.061, 4.785], [-0.011, 1.474, 6.808], [2.004, 2.882, 6.869], [2.001, 4.252, 4.842], [-0.003, 5.528, 0.98], [-0.006, 7.03, 2.904], [2.069, 8.374, 2.914], [1.994, 9.9, 0.993], [-0.065, 5.578, 4.853], [-0.008, 7.021, 6.815], [1.992, 8.445, 6.799], [1.993, 9.899, 4.834], [4.005, 0.003, 0.977], [4.003, 1.486, 2.907], [6.05, 2.872, 2.908], [5.991, 4.25, 0.991], [3.993, 0.017, 4.853], [4.008, 1.478, 6.81], [5.987, 2.935, 6.806], [5.99, 4.243, 4.837], [3.999, 5.57, 1.036], [4.007, 7.014, 2.901], [5.928, 8.386, 2.906], [5.999, 9.9, 0.994], [4.06, 5.62, 4.79], [4.004, 7.019, 6.811], [5.999, 8.456, 6.808], [5.995, 9.9, 4.835]]}}, "second_layer": {"material": "Ge", "cell": "four atoms", "unstrained_a_by_Vegards_law_A": 5.65, "mean_strain_in_plane_percent": 0.0, "strain_along_growth_axis_percent": -0.0, "mean_tensile_stress_in_plane_GPa": -0.1, "mean_bond_lengths_A": {"Ge–Ge": 2.447}, "band_gap_eV": {"HSE06": 0.812, "HSE06 with spin–orbit coupling": 0.716}, "HSE06_valleys_above_conduction_edge_eV": {"L": [-0.0, -0.0, 0.0, 0.0], "Γ": [0.09], "Δ": [0.24, 0.24, 0.24], "X": [0.44, 0.44, 0.44]}, "r2SCAN_splitting_of_top_two_valence_bands_eV": 0.0, "structure_before_relaxing": {"cell_A": [[3.995, 0.0, 0.0], [0.0, 5.65, 0.0], [0.0, 0.0, 3.995]], "symbols": ["Ge", "Ge", "Ge", "Ge"], "positions_A": [[0.0, 0.0, 0.999], [0.0, 1.412, 2.996], [1.998, 2.825, 2.996], [1.998, 4.238, 0.999]]}, "structure_after_relaxing": {"cell_A": [[3.995, 0.0, 0.0], [0.0, 5.65, 0.0], [0.0, 0.0, 3.995]], "symbols": ["Ge", "Ge", "Ge", "Ge"], "positions_A": [[0.0, 0.0, 0.999], [0.0, 1.412, 2.996], [1.998, 2.825, 2.996], [1.998, 4.238, 0.999]]}}, "superlattice_before_relaxing": {"cell_A": [[7.99, 0.0, 0.0], [0.0, 11.3, 0.0], [0.0, 0.0, 31.526]], "symbols": ["Zn", "S", "Zn", "S", "Zn", "Se", "Zn", "Se", "Zn", "Se", "Zn", "Se", "Zn", "Se", "Zn", "Se", "Zn", "Se", "Zn", "S", "Zn", "Se", "Zn", "S", "Zn", "S", "Zn", "Se", "Zn", "Se", "Zn", "Se", "Zn", "S", "Zn", "S", "Zn", "Se", "Zn", "Se", "Zn", "Se", "Zn", "Se", "Zn", "Se", "Zn", "Se", "Zn", "Se", "Zn", "S", "Zn", "Se", "Zn", "S", "Zn", "S", "Zn", "Se", "Zn", "Se", "Zn", "Se", "Ge", "Ge", "Ge", "Ge", "Ge", "Ge", "Ge", "Ge", "Ge", "Ge", "Ge", "Ge", "Ge", "Ge", "Ge", "Ge", "Ge", "Ge", "Ge", "Ge", "Ge", "Ge", "Ge", "Ge", "Ge", "Ge", "Ge", "Ge", "Ge", "Ge", "Ge", "Ge", "Ge", "Ge", "Ge", "Ge", "Ge", "Ge", "Ge", "Ge", "Ge", "Ge", "Ge", "Ge", "Ge", "Ge", "Ge", "Ge", "Ge", "Ge", "Ge", "Ge", "Ge", "Ge", "Ge", "Ge", "Ge", "Ge", "Ge", "Ge", "Ge", "Ge", "Ge", "Ge"], "positions_A": [[7.981, 0.052, 1.042], [7.976, 1.482, 2.905], [1.932, 2.819, 2.857], [1.999, 4.254, 0.996], [7.988, 0.061, 4.785], [7.979, 1.474, 6.808], [2.004, 2.882, 6.869], [2.001, 4.252, 4.842], [7.988, 5.528, 0.98], [7.984, 7.03, 2.904], [2.069, 8.374, 2.914], [1.994, 9.9, 0.993], [7.925, 5.578, 4.853], [7.982, 7.021, 6.815], [1.992, 8.445, 6.799], [1.993, 9.899, 4.834], [4.005, 0.003, 0.977], [4.003, 1.486, 2.907], [6.05, 2.872, 2.908], [5.991, 4.25, 0.991], [3.993, 0.017, 4.853], [4.008, 1.478, 6.81], [5.987, 2.935, 6.806], [5.99, 4.243, 4.837], [3.999, 5.57, 1.036], [4.007, 7.014, 2.901], [5.928, 8.386, 2.906], [5.999, 9.9, 0.994], [4.06, 5.62, 4.79], [4.004, 7.019, 6.811], [5.999, 8.456, 6.808], [5.995, 9.9, 4.835], [7.981, 0.052, 8.815], [7.976, 1.482, 10.678], [1.932, 2.819, 10.629], [1.999, 4.254, 8.769], [7.988, 0.061, 12.558], [7.979, 1.474, 14.581], [2.004, 2.882, 14.642], [2.001, 4.252, 12.615], [7.988, 5.528, 8.753], [7.984, 7.03, 10.676], [2.069, 8.374, 10.686], [1.994, 9.9, 8.766], [7.925, 5.578, 12.626], [7.982, 7.021, 14.587], [1.992, 8.445, 14.572], [1.993, 9.899, 12.607], [4.005, 0.003, 8.75], [4.003, 1.486, 10.68], [6.05, 2.872, 10.681], [5.991, 4.25, 8.764], [3.993, 0.017, 12.626], [4.008, 1.478, 14.583], [5.987, 2.935, 14.579], [5.99, 4.243, 12.61], [3.999, 5.57, 8.808], [4.007, 7.014, 10.674], [5.928, 8.386, 10.679], [5.999, 9.9, 8.766], [4.06, 5.62, 12.563], [4.004, 7.019, 14.583], [5.999, 8.456, 14.581], [5.995, 9.9, 12.608], [7.99, 0.0, 16.544], [7.99, 1.412, 18.542], [1.998, 2.825, 18.542], [1.998, 4.238, 16.544], [7.99, 0.0, 20.54], [7.99, 1.412, 22.537], [1.998, 2.825, 22.537], [1.998, 4.238, 20.54], [7.99, 0.0, 24.535], [7.99, 1.412, 26.532], [1.998, 2.825, 26.532], [1.998, 4.238, 24.535], [7.99, 0.0, 28.53], [7.99, 1.412, 30.527], [1.998, 2.825, 30.527], [1.998, 4.238, 28.53], [7.99, 5.65, 16.544], [7.99, 7.062, 18.542], [1.998, 8.475, 18.542], [1.998, 9.888, 16.544], [7.99, 5.65, 20.54], [7.99, 7.062, 22.537], [1.998, 8.475, 22.537], [1.998, 9.888, 20.54], [7.99, 5.65, 24.535], [7.99, 7.062, 26.532], [1.998, 8.475, 26.532], [1.998, 9.888, 24.535], [7.99, 5.65, 28.53], [7.99, 7.062, 30.527], [1.998, 8.475, 30.527], [1.998, 9.888, 28.53], [3.995, 0.0, 16.544], [3.995, 1.412, 18.542], [5.993, 2.825, 18.542], [5.993, 4.238, 16.544], [3.995, 0.0, 20.54], [3.995, 1.412, 22.537], [5.993, 2.825, 22.537], [5.993, 4.238, 20.54], [3.995, 0.0, 24.535], [3.995, 1.412, 26.532], [5.993, 2.825, 26.532], [5.993, 4.238, 24.535], [3.995, 0.0, 28.53], [3.995, 1.412, 30.527], [5.993, 2.825, 30.527], [5.993, 4.238, 28.53], [3.995, 5.65, 16.544], [3.995, 7.062, 18.542], [5.993, 8.475, 18.542], [5.993, 9.888, 16.544], [3.995, 5.65, 20.54], [3.995, 7.062, 22.537], [5.993, 8.475, 22.537], [5.993, 9.888, 20.54], [3.995, 5.65, 24.535], [3.995, 7.062, 26.532], [5.993, 8.475, 26.532], [5.993, 9.888, 24.535], [3.995, 5.65, 28.53], [3.995, 7.062, 30.527], [5.993, 8.475, 30.527], [5.993, 9.888, 28.53]]}, "superlattice_after_relaxing": {"cell_A": [[7.99, 0.0, 0.0], [0.0, 11.3, 0.0], [0.0, 0.0, 31.526]], "symbols": ["Zn", "S", "Zn", "S", "Zn", "Se", "Zn", "Se", "Zn", "Se", "Zn", "Se", "Zn", "Se", "Zn", "Se", "Zn", "Se", "Zn", "S", "Zn", "Se", "Zn", "S", "Zn", "S", "Zn", "Se", "Zn", "Se", "Zn", "Se", "Zn", "S", "Zn", "S", "Zn", "Se", "Zn", "Se", "Zn", "Se", "Zn", "Se", "Zn", "Se", "Zn", "Se", "Zn", "Se", "Zn", "S", "Zn", "Se", "Zn", "S", "Zn", "S", "Zn", "Se", "Zn", "Se", "Zn", "Se", "Ge", "Ge", "Ge", "Ge", "Ge", "Ge", "Ge", "Ge", "Ge", "Ge", "Ge", "Ge", "Ge", "Ge", "Ge", "Ge", "Ge", "Ge", "Ge", "Ge", "Ge", "Ge", "Ge", "Ge", "Ge", "Ge", "Ge", "Ge", "Ge", "Ge", "Ge", "Ge", "Ge", "Ge", "Ge", "Ge", "Ge", "Ge", "Ge", "Ge", "Ge", "Ge", "Ge", "Ge", "Ge", "Ge", "Ge", "Ge", "Ge", "Ge", "Ge", "Ge", "Ge", "Ge", "Ge", "Ge", "Ge", "Ge", "Ge", "Ge", "Ge", "Ge", "Ge", "Ge"], "positions_A": [[7.983, 0.009, 0.988], [7.964, 1.333, 2.941], [1.92, 2.655, 2.838], [1.993, 4.131, 0.974], [7.977, -0.092, 4.798], [7.971, 1.325, 6.805], [1.994, 2.732, 6.829], [1.991, 4.104, 4.809], [7.984, 5.495, 0.866], [7.975, 6.866, 2.911], [2.063, 8.189, 2.918], [1.994, 9.782, 1.022], [7.913, 5.423, 4.855], [7.971, 6.87, 6.809], [1.978, 8.292, 6.773], [1.981, 9.75, 4.81], [3.997, -0.044, 0.899], [3.993, 1.332, 2.923], [6.037, 2.708, 2.912], [5.991, 4.133, 0.998], [3.98, -0.135, 4.859], [3.996, 1.327, 6.81], [5.978, 2.776, 6.784], [5.98, 4.092, 4.826], [3.996, 5.542, 0.944], [4.002, 6.853, 2.931], [5.919, 8.21, 2.902], [5.993, 9.786, 1.005], [4.053, 5.461, 4.804], [3.992, 6.872, 6.806], [5.989, 8.304, 6.778], [5.984, 9.752, 4.808], [7.974, -0.107, 8.795], [7.969, 1.33, 10.655], [1.923, 2.669, 10.583], [1.99, 4.102, 8.728], [7.982, -0.124, 12.508], [7.98, 1.339, 14.515], [1.998, 2.803, 14.639], [1.995, 4.098, 12.557], [7.977, 5.376, 8.743], [7.977, 6.872, 10.675], [2.064, 8.213, 10.644], [1.986, 9.746, 8.735], [7.92, 5.414, 12.627], [7.98, 6.959, 14.559], [1.994, 8.443, 14.635], [1.986, 9.739, 12.548], [3.994, -0.148, 8.746], [3.993, 1.334, 10.68], [6.041, 2.714, 10.633], [5.981, 4.098, 8.729], [3.986, -0.167, 12.609], [4.007, 1.343, 14.559], [5.994, 2.868, 14.562], [5.986, 4.091, 12.538], [3.989, 5.414, 8.787], [4.0, 6.854, 10.659], [5.918, 8.223, 10.64], [5.989, 9.746, 8.735], [4.056, 5.45, 12.545], [4.004, 6.961, 14.52], [5.995, 8.458, 14.648], [5.99, 9.74, 12.552], [7.993, 0.043, 16.648], [8.0, 1.593, 18.55], [2.006, 3.005, 18.58], [2.001, 4.292, 16.512], [7.999, 0.161, 20.546], [8.0, 1.579, 22.545], [2.008, 2.989, 22.575], [2.007, 4.398, 20.58], [8.0, 0.161, 24.539], [7.998, 1.562, 26.543], [2.006, 2.973, 26.569], [2.007, 4.397, 24.574], [7.996, 0.181, 28.56], [7.996, 1.487, 30.629], [2.001, 2.895, 30.476], [2.003, 4.418, 28.55], [7.994, 5.686, 16.683], [7.999, 7.25, 18.565], [2.004, 8.664, 18.573], [2.003, 9.944, 16.497], [7.999, 5.808, 20.546], [7.999, 7.22, 22.541], [2.007, 8.632, 22.568], [2.007, 10.049, 20.579], [8.0, 5.809, 24.534], [7.999, 7.23, 26.515], [2.006, 8.642, 26.559], [2.008, 10.051, 24.559], [7.997, 5.827, 28.501], [7.994, 7.074, 30.584], [1.998, 8.483, 30.438], [2.005, 10.063, 28.561], [4.001, 0.041, 16.671], [4.0, 1.592, 18.564], [5.999, 2.999, 18.559], [5.998, 4.295, 16.49], [4.005, 0.16, 20.552], [4.005, 1.579, 22.543], [6.002, 2.991, 22.568], [6.002, 4.396, 20.565], [4.005, 0.16, 24.531], [4.004, 1.563, 26.526], [6.0, 2.974, 26.572], [6.002, 4.397, 24.572], [4.003, 0.183, 28.534], [3.996, 1.485, 30.596], [5.994, 2.891, 30.49], [6.0, 4.417, 28.56], [4.0, 5.688, 16.661], [4.001, 7.251, 18.552], [6.001, 8.659, 18.582], [5.996, 9.945, 16.514], [4.004, 5.81, 20.541], [4.006, 7.22, 22.543], [6.003, 8.633, 22.571], [6.002, 10.049, 20.582], [4.005, 5.81, 24.542], [4.004, 7.229, 26.531], [6.002, 8.642, 26.557], [6.002, 10.051, 24.56], [4.001, 5.825, 28.525], [3.996, 7.079, 30.613], [5.998, 8.477, 30.431], [5.999, 10.061, 28.558]]}, "run_times": ["r²SCAN+rVV10 relaxation of a strained layer in VASP, 2 runs (4 to 32 atoms): 65 to 1,509 s each on 16 vCPUs (AMD EPYC, Intel Xeon).", "r²SCAN and HSE06 levels of a strained layer in VASP, 2 runs (4 to 32 atoms): 246 to 1,856 s each on 16 vCPUs (Intel Xeon).", "r²SCAN levels of a strained layer, without and with spin–orbit coupling, in VASP, 2 runs (4 to 32 atoms): 62 to 669 s each on 16 vCPUs (Intel Xeon).", "r²SCAN relaxation of the superlattice in VASP (128 atoms): 3,293 s on 60 vCPUs (Intel Xeon)."]}